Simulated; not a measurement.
{"formula": "RbAg2Br2Cl", "space_group": "P2_1/m", "property": "orbital make-up of the electronic states", "method": {"name": "r²SCAN+rVV10, with Löwdin's projections of the states", "program": "our DFT code", "known_error": "In our tests on 61 crystals, our DFT code and VASP agreed within 0.05 eV on a centre and 1 point on a share nine times in ten, but another choice of orbitals often changes a share by 10 to 60% of itself, and typically moves a centre by 0.1 eV, or by 0.3 for an early metal's d and 0.7 for a metal's p."}, "notes": ["Our DFT code projects the states on free atoms' orbitals, made orthogonal by Löwdin's method, and our own script averages over energy, so counts and shares are approximate.", "A shell's centre is the mean energy of the middle 80% of its filled states, over all its element's atoms, and its marks are the means around their 10% and 90% points. Its count includes its share of the bonds, so a formally empty shell has one too.", "Energies are from the valence-band top, and states are counted down to −12 eV, or −17 for Rb 4p, Br 4p and Cl 3p. A shell may have gaps between its marks, so its centre is a mean and needn't be a level. Weight in a distant band can pull a mark far out, and the centre too.", "The shares of the highest filled and the lowest empty state are means over any states that are degenerate with them. Those within 0.3 eV can differ, since a flatter band nearby can outweigh that state.", "These states are calculated without spin–orbit coupling, which would split Br 4p and Rb 4p.", "The remaining notes are on the crystal's structure and ground state.", "r²SCAN+rVV10 puts Cu's and Ag's filled d levels too high, so such a compound's gap is typically 1 to 2 eV too narrow, and can close."], "caution": "Some of these results are doubtful; see the notes after them.", "structure": {"cell": {"a": 7.54, "b": 5.822, "c": 8.255, "beta": 107.24}, "sites": [["Rb", "2e", 0.132, 0.25, 0.3291], ["Ag", "4f", 0.4042, 0.002, 0.8225], ["Br", "2e", 0.6207, 0.25, 0.4492], ["Br", "2e", 0.7275, 0.25, 0.9368], ["Cl", "2e", 0.1029, 0.25, 0.7264]], "relaxed_in": "r²SCAN+rVV10", "starting_structure": "a calculated one, made by putting other elements into a structure from the Materials Project or the Crystallography Open Database and relaxing it with the learned potential PET-OMat"}, "values": {"filled_shells": {"Rb 4p": {"electrons_per_atom": 6.0, "centre_eV": -9.62, "lower_mark_eV": -9.7, "upper_mark_eV": -9.6}, "Ag 4d": {"electrons_per_atom": 9.9, "centre_eV": -2.47, "lower_mark_eV": -3.8, "upper_mark_eV": -0.7}, "Br 4p": {"electrons_per_atom": 5.5, "centre_eV": -1.98, "lower_mark_eV": -3.9, "upper_mark_eV": -0.3}, "Cl 3p": {"electrons_per_atom": 5.7, "centre_eV": -1.95, "lower_mark_eV": -3.6, "upper_mark_eV": -0.4}}, "shares_within_0.3_eV_of_the_valence_band_top_percent": {"Br 4p": 53, "Ag 4d": 30, "Cl 3p": 15, "the rest": 2}, "shares_within_0.3_eV_of_the_conduction_band_bottom_percent": {"Br 4p": 21, "Cl 3p": 4, "Ag 4d": 2, "the rest": 73}, "shares_of_the_highest_filled_state_percent": {"Br 4p": 55, "Ag 4d": 28, "Cl 3p": 16, "the rest": 1}, "shares_of_the_lowest_empty_state_percent": {"Br 4p": 19, "Cl 3p": 3, "Ag 4d": 2, "the rest": 77}}, "ground_state": {"method": "r²SCAN+rVV10", "program": "our DFT code", "energy_above_hull_meV_per_atom": 47, "magnetic_order": "none"}, "notes_on_the_results": {"notes": ["The highest energy at which Rb 4p holds most of the states is −9.56 eV, and the next band begins 5.05 eV above that.", "The rest of the states lies in shells that aren't named, such as most elements' outer s, or in no orbital, as between the atoms. At the conduction-band bottom it is so large that the named shells are a poor description. Most metals' empty p shells aren't projected on, so their neighbours' counts and shares take in part of that weight."]}, "run_times": {"this_property": ["Our DFT code, r²SCAN+rVV10 single point with density of states (12 atoms, 80 k-points, 560-point k-mesh for the density of states): 46 s on 16 vCPUs (Intel Xeon)."]}}